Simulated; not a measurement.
{"what": "The passage of one Pd atom through graphene with no defect, at 2% biaxial tension.", "series": ["Metals through graphene with no defect, at 2% biaxial tension (the metal changes)", "Pd through graphene with no defect, under biaxial tension (the strain changes)"], "method": "Plane-wave PAW DFT in our DFT code, with a smooth cutoff about 390 eV, Gaussian smearing of 0.05 eV, a dipole correction and a search for lower electronic states at each minimum and top. Structures, and every value that names no other method, are from r²SCAN+rVV10 on a shifted 2×2 k-mesh, at its own lattice constant. The values of HSE06+rVV10, rev-vdW-DF2, RPBE are single points at those structures, and not their own minima or saddles. HSE06's rVV10 has our DFT code's own fitted damping. RPBE has no dispersion. Each value under energies includes the change that r²SCAN+rVV10 gave on a shifted 4×4 k-mesh. The periodic cell is neutral, with one guest, and the sheet free-standing, with no substrate, metal film or field. Energies are static, with no zero-point or thermal terms, and with collinear spin and no spin–orbit coupling.", "search": "The learned potential PET-MAD-S 1.6 proposed the structures: it dropped the atom on up to ten spots of each face (or of one, where they're alike) and put it at 16 random places in the sheet, all within 2.3 Å of the cell's middle, and relaxed 4 ways through, of which 1 had its minima relaxed in DFT. The minima and tops given here were then relaxed in r²SCAN+rVV10, with every atom free and the cell fixed, the tops by a climbing elastic band. The atom was also dropped on any of the usual sites that those lacked in r²SCAN+rVV10 itself. The path is the lowest over all those hops, which may be joined through copies by symmetry. Hops that looked far lower than the highest weren't climbed. No path was tried on which the atom stays behind in place of one of the sheet's, so a lower route may exist.", "lab_check": "The barriers are unchecked, as we found no measured one for a metal's passage through a known opening. Against related measurements, mostly on supported sheets or bulk crystals, r²SCAN+rVV10 missed two of our marks. Taking a top under the free atom's energy plus 0.3 eV as passable, it gave 4 of 5 reported outcomes (3 of them inferred with DFT's help), but not the only one that was blocked, Au at bilayer silica. For K on graphene it gave a binding 46% (0.46 eV) stronger, and a height just over 7% lower, than those on graphite, against marks of 25% and 7%. It met our marks on 6 bond lengths in graphene's holes (1.2% off on average; 4 are EXAFS fits of N-doped carbon powders) and on adatoms' sites and magnetism (5 of 6 right, but not Co's site).", "known_errors": "The search can miss a lower path or minimum. A second one, with other random starts and twice the effort, moved 5 of 58 random cases' barriers by over 0.1 eV: one down by 0.4 eV (53%), and four up by 8 to 14%. Another learned potential led DFT to a barrier over 0.1 eV lower in 2 of 27 (by 4 to 5%), and to such a deeper minimum in 1 of 28 (by 7% of its binding). Cells about twice as large moved 10 barriers by 0.05 eV on average (1.5% of their mean, but 45% of the smallest), and their binding energies by up to 7%, though the cases that depend most on the k-mesh weren't among them. In 4 cases VASP, on the same structures, differed by up to 0.02 eV in the barrier (at most 8%) and up to 0.13 eV in the binding energy (29% of that one).", "definitions": "A minimum counts if the guest has pulled none of the sheet's atoms from its place, or else only where no other was found. A landing is the lowest such one that an atom dropped from that side relaxed into, which can lie within the sheet, or at which the proposed paths stopped at over 0.5 Å from the middle on that side, if the way from there has the same top. A barrier is the path's top over that landing, so it leaves out the energy to get away again afterwards. The binding energy is the free atom's and the empty sheet's, less that of the deepest minimum that counts, which needn't lie on the path. A height is over the sheet's middle plane, as that lies about the atom. The solid metal is fcc Pd.", "empty_sheet": {"cell": "C72", "unstrained_lattice_constant_A": 2.455, "faces_are_alike": true, "widest_straight_channel_radius_to_the_nuclei_A": 1.45, "buckling_A": 0.0, "cell_moment_muB": {"r²SCAN+rVV10": 0.0, "HSE06+rVV10": 0.0, "rev-vdW-DF2": 0.0, "RPBE": 0.0}, "work_function_of_the_upper_face_eV": 4.44}, "free_atom_moment_muB": {"r²SCAN+rVV10": 0.0, "HSE06+rVV10": 0.0, "rev-vdW-DF2": 0.0, "RPBE": 0.0}, "energies": {"barrier_from_above_eV": {"r²SCAN+rVV10": 10.29, "HSE06+rVV10": 11.01, "rev-vdW-DF2": 9.99, "RPBE": 10.14}, "binding_energy_eV": {"r²SCAN+rVV10": 1.65, "HSE06+rVV10": 1.31, "rev-vdW-DF2": 1.42, "RPBE": 0.76}, "top_over_the_free_atom_eV": {"r²SCAN+rVV10": 8.64, "HSE06+rVV10": 9.7, "rev-vdW-DF2": 8.57, "RPBE": 9.38}, "deepest_minimum_over_the_solid_metal_eV": {"r²SCAN+rVV10": 2.79}, "top_over_the_solid_metal_eV": {"r²SCAN+rVV10": 13.08}}, "agreement": {"barrier_from_above": "The 4 functionals span 1.02 eV (10% of r²SCAN+rVV10's value), and agree on the sign.", "binding_energy": "The 4 functionals span 0.89 eV (54% of r²SCAN+rVV10's value), and agree on the sign.", "top_over_the_free_atom": "The 4 functionals span 1.13 eV (13% of r²SCAN+rVV10's value), and agree on the sign."}, "rates": {"about": "log₁₀ of the passages a second of an atom at the upper landing, by Arrhenius's law with an assumed, and not calculated, attempt frequency of 10¹³ per second. It leaves out getting away on the far side, and the atom's leaving by easier ways.", "at_100_C": {"r²SCAN+rVV10": -126.0, "HSE06+rVV10": -135.7, "rev-vdW-DF2": -121.9, "RPBE": -124.0, "spread_in_decades": 13.8}, "at_400_C": {"r²SCAN+rVV10": -64.0, "HSE06+rVV10": -69.4, "rev-vdW-DF2": -61.8, "RPBE": -62.9, "spread_in_decades": 7.6}}, "landing_from_above": {"height_A": 2.06, "nearest_neighbours_A": {"C": [2.15, 2.15]}, "guest_hirshfeld_moment_muB": 0.0, "guest_bader_charge_e": 0.21, "largest_move_of_a_sheet_atom_A": 0.1, "cell_moment_muB": {"r²SCAN+rVV10": 0.0, "HSE06+rVV10": 0.0, "rev-vdW-DF2": 0.0, "RPBE": 0.0}, "work_function_of_the_upper_face_eV": 4.08}, "top_of_the_path": {"height_A": -0.48, "nearest_neighbours_A": {"C": [1.93, 2.01, 2.04, 2.04]}, "guest_hirshfeld_moment_muB": 0.05, "guest_bader_charge_e": 0.48, "sheet_bonds_opened": ["C–C from 1.45 to 3.11 Å", "C–C from 1.45 to 3.45 Å"], "largest_move_of_a_sheet_atom_A": 2.13, "cell_moment_muB": {"r²SCAN+rVV10": 0.0, "HSE06+rVV10": 0.0, "rev-vdW-DF2": 0.0, "RPBE": 0.0}, "work_function_of_the_upper_face_eV": 4.66, "energy_of_bending_the_sheet_alone_eV": 13.14}, "path": {"about": "From above to below, in r²SCAN+rVV10, without the finer mesh. Energies count from the landing from above, and the images' include the smearing's entropy.", "steps": [{"minimum_eV": 0.0, "height_A": 2.06, "nearest_neighbours_A": {"C": [2.15, 2.15]}}, {"hop": "climbed", "top_eV": 10.31, "images_height_A": [2.06, 2.06, 1.99, 1.29, -0.48, -1.91, -2.06, -2.06, -2.06], "images_eV": [0.0, 0.03, 0.19, 8.1, 10.31, 1.09, 0.04, 0.03, 0.0], "images_cell_moment_muB": [0.0, 0.0, 0.0, 0.0, 0.0, 0.0, 0.0, 0.0, 0.0]}, {"minimum_eV": 0.0, "height_A": -2.06, "nearest_neighbours_A": {"C": [2.15, 2.15]}}]}, "structures": {"about": "Cartesian positions in Å, from r²SCAN+rVV10, of the guest and of 24 of the sheet's atoms about its way.", "cell": [[15.023, 0.0, 0.0], [-7.512, 13.01, 0.0], [0.0, 0.0, 14.0]], "empty": ["C 0.00 1.45 0.00", "C 1.25 0.72 0.00", "C -1.25 3.61 0.00", "C 0.00 2.89 0.00", "C 2.50 -2.89 0.00", "C 1.25 -0.72 0.00", "C 2.50 -1.45 0.00", "C 2.50 1.45 0.00", "C 3.76 0.72 0.00", "C 1.25 3.61 0.00", "C 2.50 2.89 0.00", "C 3.76 -0.72 0.00", "C -3.76 0.72 0.00", "C -2.50 -2.89 0.00", "C -1.25 -3.61 0.00", "C -3.76 -0.72 0.00", "C -2.50 -1.45 0.00", "C -2.50 1.45 0.00", "C -1.25 0.72 0.00", "C -2.50 2.89 0.00", "C 0.00 -2.89 0.00", "C 1.25 -3.61 0.00", "C -1.25 -0.72 0.00", "C 0.00 -1.45 0.00"], "landing_from_above": ["Pd -1.26 0.00 2.11", "C 0.01 1.46 0.04", "C 1.26 0.73 0.00", "C -1.25 3.62 0.01", "C 0.00 2.90 0.01", "C 2.51 -2.89 0.00", "C 1.26 -0.73 0.01", "C 2.51 -1.45 0.00", "C 2.51 1.45 -0.01", "C 3.76 0.72 -0.01", "C 1.26 3.62 0.00", "C 2.51 2.89 -0.01", "C 3.76 -0.72 -0.01", "C -3.76 0.73 0.00", "C -2.51 -2.90 0.01", "C -1.25 -3.62 0.01", "C -3.76 -0.73 0.00", "C -2.52 -1.46 0.04", "C -2.52 1.46 0.04", "C -1.25 0.74 0.09", "C -2.51 2.90 0.01", "C 0.00 -2.90 0.02", "C 1.26 -3.62 0.00", "C -1.25 -0.74 0.10", "C 0.01 -1.46 0.04"], "top_of_the_path": ["Pd -0.59 -0.20 -0.85", "C 0.21 1.42 0.10", "C 1.42 0.73 0.35", "C -1.25 3.55 -0.22", "C 0.06 2.82 -0.04", "C 2.59 -2.91 0.26", "C 1.44 -0.75 0.43", "C 2.65 -1.48 0.36", "C 2.63 1.46 0.30", "C 3.86 0.72 0.30", "C 1.30 3.59 0.08", "C 2.57 2.90 0.19", "C 3.87 -0.73 0.31", "C -3.92 0.74 -0.33", "C -2.52 -2.87 -0.38", "C -1.23 -3.55 -0.14", "C -3.89 -0.70 -0.31", "C -2.74 -1.46 -0.82", "C -2.81 1.51 -0.85", "C -2.16 0.71 -1.78", "C -2.55 2.89 -0.40", "C 0.08 -2.86 0.11", "C 1.32 -3.62 0.17", "C -2.27 -0.62 -1.87", "C 0.25 -1.48 0.32"]}, "run_times": ["relaxation with r²SCAN+rVV10 in our DFT code (2 atoms): 4 s on 8 vCPUs (AMD EPYC).", "starting structures, relaxed by the learned potential PET-MAD-S 1.6 (72 atoms): 87 s on 4 vCPUs (AMD EPYC).", "r²SCAN+rVV10 relaxations in our DFT code, with searches for lower electronic states, 6 runs (72 to 73 atoms): 101 to 1,062 s each on 16 vCPUs (AMD EPYC, Intel Xeon).", "a search for resting places and paths, by the learned potential PET-MAD-S 1.6 (73 atoms): 619 s on 8 vCPUs (AMD EPYC).", "r²SCAN+rVV10 climbing elastic band in our DFT code, with a search for lower electronic states at its top, 2 runs (73 atoms): 1,516 to 2,163 s each on 16 vCPUs (AMD EPYC, Intel Xeon).", "single points in our DFT code, with searches for lower electronic states, by r²SCAN+rVV10, rev-vdW-DF2, RPBE, 4 runs (1 to 73 atoms): 144 to 636 s each on 16 vCPUs (AMD EPYC).", "HSE06+rVV10 single point in our DFT code, started from r²SCAN+rVV10's, with searches for lower electronic states, 2 runs (73 atoms): 30 to 59 s each on one H100.", "single points in our DFT code, with searches for lower electronic states, by r²SCAN+rVV10 (72 atoms): 172 s on 16 vCPUs (AMD EPYC).", "HSE06+rVV10 single point in our DFT code, started from r²SCAN+rVV10's, with searches for lower electronic states, 2 runs (1 to 72 atoms): 19 to 21 s each on one H200.", "r²SCAN+rVV10 relaxation of the solid metal in our DFT code (1 atoms): 17 s on 8 vCPUs (AMD EPYC)."]}